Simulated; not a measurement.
{"formula": "Ca2ZrPt4Ge3", "space_group": "P-4m2", "property": "optical response and colour of a metal", "method": {"name": "r²SCAN", "program": "dft", "known_error": "In our tests on 21 metals, its reflectance near 633 nm missed the measured one by 4 percentage points in the median, but by 19 to 28 in copper, TiN and AuAl₂, and in an earlier test by 38 in VN."}, "notes": ["The spectrum is that of independent particles, without local fields or spin–orbit coupling. The free electrons' damping isn't calculated, but taken as 0.1 eV. The transitions between bands are smeared by 0.1 eV, and their lifetimes, which would smooth peaks and dips, are left out.", "A reflectance is a flat surface's at normal incidence, and the colour is that of its mirror reflection in daylight. They and ε are means over polarisations. The film is free-standing and has that mean ε, and the sunlight is AM1.5G. The sphere is far smaller than the wavelength, and a value for a range is a mean over photon energy. The dip is the lowest clear local minimum from 390 to 750 nm, and its place is only rough.", "The lowest plasmon is taken as the first energy at which ε₁ rises through zero with an ε₂ under 2, or under 5 if that zero is sharp. The strongest peak of energy loss can lie far higher. Over 8 eV ε₁ often grazes zero, so the plasmon can be many eV wide, and another zero could have counted. Its energy hasn't been tested against measurement."], "values": {"unscreened_plasma_energy_of_free_electrons_eV": 3.06, "least_unscreened_plasma_energy_over_polarisations_eV": 2.76, "polarisation_of_plasmon_and_onset": "across c", "lowest_plasmon_eV": 14.81, "interband_onset_eV": null, "reflectance_percent": {"450 nm": 47, "550 nm": 45, "633 nm": 45, "650 nm": 44}, "permittivity_at_633_nm": {"ε1": 4.1, "ε2": 16}, "dip_in_reflectance": {"wavelength_nm": 690, "reflectance_percent": 43}, "interband_ε2": {"0.5 eV": 58, "0.75 eV": 33, "1 eV": 24, "1.25 eV": 18, "1.5 eV": 17, "2 eV": 15, "3 eV": 9.6, "5 eV": 8.4}, "colour_CIELAB": {"L*": 73, "a*": 0, "b*": -2, "C*": 2}, "sunlight_absorbed_by_an_opaque_piece_percent": 49, "daylight_through_a_10_nm_film_percent": 30, "width_of_hyperbolic_range_eV": 0.0, "absorption_of_a_small_sphere_in_water_um2_per_um3": {"400 to 700 nm": 17, "700 to 1350 nm": 8.0}, "mean_interband_ε2_from_800_to_2500_nm": 28}, "structure": {"cell": {"a": 4.129, "c": 11.288}, "sites": [["Ca", "2g", 0, 0.5, 0.2671], ["Zr", "1a", 0, 0, 0], ["Pt", "1c", 0.5, 0.5, 0.5], ["Pt", "1d", 0, 0, 0.5], ["Pt", "2g", 0, 0.5, 0.849], ["Ge", "1b", 0.5, 0.5, 0], ["Ge", "2g", 0, 0.5, 0.6324]], "relaxed_in": "r²SCAN", "starting_structure": "a calculated one from the Alexandria database"}, "ground_state": {"method": "r²SCAN", "program": "dft", "energy_above_hull_meV_per_atom": 83, "magnetic_order": "none"}, "notes_on_the_results": {"notes": ["The free electrons' plasma energy is 3.06 eV (3.2 across c and 2.8 along c). The plasmon is given for light polarised across c, where the crystal conducts best. That polarisation's ε₁ first rises through zero at 1.34 eV, but with an ε₂ of 13 that is too damped to count as a plasmon. The lowest zero that is sharp, or has little loss, is the plasmon at 14.81 eV.", "For light polarised across c, the ε₂ of the transitions between bands is already over 1 at 0.3 eV, the lowest energy that is looked at, so no onset is given. A clear window, in which it stays under 1 just above the plasmon, is looked for only where the plasmon lies under 5 eV.", "At 633 nm, by axis, ε is 4.8 + 13i across c and 2.7 + 21i along c. Depending on the polarisation, it reflects 41% across c and 52% along c, a contrast of 11 points.", "The absorption of a small sphere of it in water has no strong, clear peak between 0.5 and 5 eV, but rises to 53 μm² per μm³ by 5 eV. The sphere's plasmon needs ε₁ near −3.5 and a small ε₂.", "From 2.19 eV to 3.27 eV, ε₁ is negative for one polarisation and positive for another, and that is the widest of several such stretches. But to count as hyperbolic it has to be larger in size than ε₂ in both, and no such range is 0.05 eV wide. Within that stretch it comes nearest at 2.51 eV, where ε is 4.4 + 13i across c and −6.1 + 19i along c."]}, "run_times": {"this_property": ["r²SCAN single point with independent-particle optics (10 atoms, 324 k-points, 162-point k-mesh for the optics, 166 bands, k·p interpolation between the k-points): 3.8 min on 4 vCPUs (Intel Xeon)."]}}